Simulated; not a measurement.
{"formula": "BaSr2LaIr", "space_group": "P4/mmm", "property": "Mössbauer parameters", "of": {"nucleus": "193Ir"}, "method": {"name": "r²SCAN", "program": "dft", "known_error": "These runs use the DFT code's usual PAW data, as the ground state did."}, "notes": ["The hyperfine field rests on the calculated magnetic order, leaves out its orbital and dipolar parts, which can be as large, and isn't given as a value. It has hardly been tested at this nucleus, and may be several times off.", "Spin–orbit coupling is left out, which can move the gradients at and beside Ir. In our tests it moved some heavy elements' by next to nothing, and Bi's in Bi₂Se₃ by over half.", "The gradients are those of the magnetic state, whose order, uneven filling of the orbitals or slight distortion can give a site a gradient or an asymmetry that the structure's symmetry forbids."], "caution": "The crystal's structure or ground state is in some doubt; see the notes after the results.", "values": {"sites": {"Ir": {"isomer_shift_mm_per_s": 3.03, "quadrupole_splitting_mm_per_s": 3.54, "Vzz_1e21_V_per_m2": 22.9, "asymmetry": 0, "Vzz_axis": "along c (towards a neighbouring La)", "contact_hyperfine_field_T": null}}}, "structure": {"cell": {"a": 6.182, "c": 5.549}, "sites": [["Ba", "1a", 0, 0, 0], ["Sr", "2e", 0, 0.5, 0.5], ["La", "1c", 0.5, 0.5, 0], ["Ir", "1d", 0.5, 0.5, 0.5]], "relaxed_in": "r²SCAN", "starting_structure": "a calculated one from the Alexandria database"}, "ground_state": {"method": "r²SCAN", "program": "dft", "energy_above_hull_meV_per_atom": null, "magnetic_order": "antiferromagnetic"}, "notes_on_the_results": {"notes": ["The parameters are for atoms at rest. Velocities are for the γ ray of 73 keV. The splitting has the sign of eQVzz, for the ground level's tabulated quadrupole moment Q of +751 mb (Stone, IAEA, INDC(NDS)-0833, 2021).", "At Ir the calculation gives a contact hyperfine field of zero.", "The isomer shift is against Ir metal, from the density at the nucleus by a straight line that is fitted to the measured shifts of 7 sites. So few sites make the known error itself unsure, and five of them are complex ions, which we calculated in salts of our own choice.", "The remaining notes are on the crystal's structure and ground state.", "Only some starts reach its moments, and DFT often gives such a metal moments that the real one lacks, so this one's may not be real.", "We don't give the energy above the hull, which is in doubt."]}, "run_times": {"this_property": ["r²SCAN single point with electric field gradients (10 atoms, 980 k-points, spin-polarised): 3.7 min on 16 vCPUs (Intel Xeon).", "r²SCAN single point with electric field gradients on a coarser k-mesh as a check (10 atoms, 432 k-points, spin-polarised): 7.5 min on 4 vCPUs (Intel Xeon).", "Together these used 90 vCPU-minutes."]}}